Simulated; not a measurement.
{"series": "NH3* → NH2* + H* on NbSi₂(10-12)", "what_changes": "the layer that covers the face", "about": "These values are gathered from the members' own records, and the series may have further members that aren't given here. A pair of members is compared in the methods that have both. The methods disagree on it if two put it in opposite orders, each by more than any stated margin, and it's otherwise too close to tell if one is within that margin. Signs are counted likewise. A percentage is null where the mean size is within the margin. Agreement between methods doesn't show that they're right.", "quantities": [{"quantity": "the top above the free molecule, in eV", "methods_and_checks": ["Plane-wave PAW DFT. rev-vdW-DF2 made the structures and vibrations, from starts that learned potentials proposed, and r²SCAN+rVV10, optB88-vdW and RPBE are single points on those structures. optB88-vdW is close kin to rev-vdW-DF2, so their agreement shows little. RPBE has no dispersion, so it binds large fragments too weakly, to the slab and to each other. A star marks what is adsorbed. Energies are electronic, with no zero-point energy unless they say so. PET-MAD ran with D3 dispersion. A covered cell keeps its whole layer, and no barrier to getting through that is counted. Against 15 barriers of small molecules on Ru, Rh, Ir and NiAl, derived from measurements (three are those of functionals that match molecular beams, one of them RPBE), the mean absolute error was 0.41 eV (46% of the mean size) in rev-vdW-DF2, 0.50 (55%) in r²SCAN+rVV10, 0.35 (39%) in optB88-vdW and 0.16 (18%) in RPBE. On average rev-vdW-DF2 put the 7 from the gas 0.56 eV (77%) too low, the 5 splittings on the surface 0.29 eV (31%) too low and the 3 recombinations 0.28 eV (22%) too high. In rev-vdW-DF2, 29 differences between them of over 0.2 eV (0.87 on average) were 58% off, and 86% had the right sign. So rev-vdW-DF2 missed our pass mark (0.2 eV and 25%, with differences under 50% off and 85% right in sign). RPBE met it. Trends between faces are barely tested. No measured case had a halogen, a precursor or a large ligand, or was on Mo or a silicide. That check is of clean faces. Among spectators only two values were checked, water's binding among O on Ru and CO's barrier to burning among O on Rh (with 0.44 of a layer, against the measured 0.5), and the mean absolute error was 0.18 eV (20% of the mean size) in rev-vdW-DF2, 0.33 (37%) in r²SCAN+rVV10, 0.18 (21%) in optB88-vdW and 0.27 (30%) in RPBE. These are too few for a pass."], "members": [{"member": "none", "rev-vdW-DF2": 0.1, "optB88-vdW": 0.19, "RPBE": 0.7}, {"member": "N*, 9 in the cell, or 5.9 a nm²", "note": "Its own record lists doubts. ", "r²SCAN+rVV10": -0.18, "optB88-vdW": 0.09, "RPBE": 0.57}]}]}